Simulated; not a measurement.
{"material": "amorphous SiO₂/largely crystalline HfO₂ with an oxide layer of 75% Gd and 25% Sr", "family": "dipole layers between amorphous silica and largely crystalline hafnia", "design": {"dopant": "Sr", "codopant": "Gd", "share": 75}, "added_cations_1e14_per_cm2": {"Gd": 5.44, "Sr": 1.81}, "method": "Learned potentials made this structure. NEP89 quenched the two films, and PET-MAD relaxed them, and then, with every mass set to 25 u, melted the middle of the stack at 5000 K, held it at 3200 K for 4.5 ps, cooled it to 1400 K in 9 ps and then to 100 K, and relaxed it. r²SCAN in VASP at 420 eV (PAW, Γ point, dipole correction) then relaxed it for up to 12 steps, towards 0.12 eV/Å. Atoms tagged 0 stayed where the potentials put them, and those tagged 2 moved as one body. A threshold shift is the vacuum step of a blank, which is the same stack with a layer of HfO₂, less this stack's. The learned potential is poor for open 4f shells, so it melted Y in place of Gd, and only the DFT relaxation tells the two apart. There Gd is trivalent, with its 4f electrons held in the core, so their levels are left out of the gap. Our DFT code has no PAW file of Eu, Gd or Yb with 4f in the core, so VASP calculated these cells. The undoped ones are our DFT code's.", "check_against_measurements": "This method missed its check: for six elements, differences between mean shifts were 0.32 V off, where 0.25 was allowed and predicting no change gives 0.44. That supports a large change's direction, and not its size. The other quantities are unchecked. Measured with Gd alone, in other stacks: about −0.35 V from a cap of unknown dose, though +0.11 V without the gate's silicon overlayer (Caraveo-Frescas et al., Applied Physics Letters, 2012). Measured with Sr alone, in other stacks: the most negative of five caps of unknown dose (Kirsch et al., Applied Physics Letters, 2008), whose shifts were 0.25 to 0.6 V in size (Sivasubramani et al., VLSI Symposium 2007).", "limits": "There is no silicon channel, gate metal or fixed charge, and the layer was put at the interface by hand. The potentials have no explicit long-range electrostatics. PET-MAD's energies favour large dipoles more than r²SCAN's do, so it probably exaggerates differences between layers. The slab's free faces can set its gap. The melt's height is fixed by an assumed volume for each oxide, which the added thickness mostly repeats.", "note": "This is one small glass. Its step scatters from glass to glass by 0.6 to 1.2 V, depending on the layer, so only the mean of many is a prediction. A state's shares are of its weight inside VASP's PAW spheres, and another division would give other shares.", "zero_of_the_shifts": "The blank only adds HfO₂ to HfO₂, which should shift nothing, yet its vacuum step lies 0.26 ± 0.05 V from that of the stack with no layer, for an unknown cause. So the zero of these shifts is unsure by about that much, and those from the blank were mostly more negative than the measured ones.", "threshold_shift_of_all_cells_V": {"mean": -0.618, "standard_error": 0.074, "cells": 128, "mean_from_the_stack_with_no_layer": -0.353}, "r2SCAN": {"vacuum_step_hafnia_less_silica_eV": -0.137, "slab_gap_eV": 3.987, "highest_filled_state_shares": {"O": 0.92, "Si": 0.0, "Hf": 0.03, "Gd": 0.05, "Sr": 0.0}, "lowest_empty_state_shares": {"O": 0.43, "Si": 0.18, "Hf": 0.07, "Gd": 0.26, "Sr": 0.06}, "threshold_shift_V": -0.747, "largest_force_left_eV_per_angstrom": 0.666, "dopants": {"Gd": {"effective_coordination_number": 5.65, "oxygen_bond_angstrom": 2.315, "share_of_its_oxygens_on_Si": 0.17, "share_of_its_oxygens_on_Hf": 0.74}, "Sr": {"effective_coordination_number": 4.36, "oxygen_bond_angstrom": 2.474, "share_of_its_oxygens_on_Si": 0.44, "share_of_its_oxygens_on_Hf": 0.56}}, "Si_O_Si_bridges": 47, "oxygens_on_one_Si": 3, "O_O_bonds": 0}, "structure_from_the_learned_potentials": {"cell_angstrom": [10.5, 10.5, 29.0], "elements": "O Si O O O O Si O O O Si O O Si O O Si Si Si O O Si O O O Si Si O Si O O O Si O O Si Si O O Si O Si O Si O O O O Si Si O O Si O O Si O O Si O O O O O O O Si O O O Si O O O Hf O O O O O Hf O O Hf O O Hf O O O Hf O O O Hf O O O Hf O Hf O O O O O O O O O O O Hf O O Hf Hf Hf O O Hf O O Hf Hf Hf Hf Hf Hf Hf O O O Hf Hf Hf O O O O O O Hf O Gd O O O Sr Gd Gd O Sr Gd O O O Gd O O O O Gd", "tags": "0100100010110011011101001011001101001001100010000001001000010111011011111122122211121122122121122121112221121222221121222221212221111111211112121111111111111111111", "positions_angstrom": [[7.891, 5.193, 6.251], [9.253, 2.004, 10.467], [6.822, 0.282, 7.981], [1.609, 0.13, 7.931], [2.036, 1.514, 10.135], [0.536, 1.276, 5.81], [8.693, 3.921, 6.915], [8.406, 7.182, 7.952], [3.415, 9.193, 11.859], [0.491, 7.145, 7.845], [8.655, 4.732, 9.964], [7.809, 1.76, 9.797], [2.058, 3.404, 5.301], [9.74, 7.282, 8.891], [9.694, 5.96, 9.977], [7.135, 9.058, 9.864], [4.563, 2.6, 8.19], [2.015, 8.579, 11.225], [3.295, 5.052, 11.793], [7.153, 5.157, 10.38], [5.439, 8.671, 7.684], [10.085, 10.2, 12.286], [3.94, 5.146, 5.162], [1.858, 6.798, 5.572], [2.907, 5.567, 10.248], [4.308, 0.776, 5.861], [5.965, 6.159, 10.894], [10.356, 10.111, 13.869], [6.03, 9.64, 8.835], [7.02, 7.79, 5.778], [6.001, 9.799, 12.13], [4.115, 1.189, 11.836], [7.302, 1.797, 8.247], [9.812, 8.397, 9.976], [4.41, 7.724, 5.416], [0.564, 7.515, 6.248], [7.186, 8.896, 11.463], [9.622, 7.086, 5.62], [4.414, 2.258, 5.112], [3.268, 2.215, 10.894], [9.544, 1.151, 11.794], [1.221, 1.483, 8.734], [6.127, 2.892, 8.287], [3.434, 6.524, 5.898], [4.937, 5.358, 11.857], [3.928, 3.719, 7.235], [5.436, 10.142, 5.504], [4.317, 1.161, 7.453], [8.194, 6.815, 6.372], [3.628, 3.622, 5.646], [8.135, 2.38, 6.963], [0.897, 9.828, 11.398], [0.884, 2.815, 6.23], [3.536, 6.479, 7.508], [10.197, 1.605, 9.222], [1.424, 10.497, 6.309], [8.848, 4.271, 8.476], [2.868, 0.084, 5.573], [5.616, 8.594, 6.067], [9.259, 3.577, 10.941], [0.703, 9.109, 5.991], [1.437, 7.464, 12.176], [2.896, 3.461, 11.805], [4.839, 10.19, 9.799], [10.112, 3.799, 6.142], [4.15, 2.786, 9.7], [3.466, 6.738, 9.205], [1.507, 2.741, 7.746], [5.068, 6.841, 9.709], [8.608, 9.257, 12.221], [4.581, 10.193, 11.408], [2.581, 8.044, 9.718], [10.148, 8.707, 19.893], [6.63, 8.728, 19.815], [10.119, 0.656, 22.358], [8.371, 10.04, 22.072], [10.15, 0.943, 20.24], [6.619, 9.718, 23.883], [8.37, 7.316, 21.879], [8.366, 2.067, 21.872], [8.576, 6.457, 16.154], [3.118, 3.39, 19.894], [10.079, 5.091, 16.098], [4.868, 8.57, 23.46], [10.119, 6.178, 20.191], [8.585, 6.417, 18.141], [1.368, 8.572, 23.464], [1.367, 4.794, 22.074], [6.733, 5.507, 16.425], [4.868, 10.041, 22.069], [8.368, 3.318, 23.458], [4.879, 6.272, 18.157], [8.369, 4.791, 22.072], [1.403, 8.967, 17.985], [8.386, 7.668, 19.75], [3.119, 2.025, 23.828], [3.123, 7.276, 23.836], [1.113, 3.507, 18.094], [6.618, 5.905, 22.363], [4.837, 0.951, 18.252], [10.096, 10.255, 18.514], [1.409, 0.996, 18.385], [4.866, 4.793, 22.073], [6.615, 7.277, 23.831], [6.617, 2.026, 23.826], [3.119, 6.221, 20.189], [10.112, 3.504, 20.078], [4.864, 7.318, 21.876], [5.056, 3.585, 18.017], [4.866, 2.067, 21.872], [10.115, 2.024, 23.831], [1.368, 10.042, 22.071], [3.118, 0.656, 22.357], [1.365, 7.32, 21.882], [3.148, 8.711, 19.835], [8.341, 2.417, 19.808], [8.37, 8.57, 23.462], [10.141, 4.894, 18.517], [3.117, 9.718, 23.884], [1.365, 2.069, 21.874], [4.867, 3.318, 23.458], [10.12, 9.716, 23.887], [10.116, 7.274, 23.84], [1.409, 7.516, 19.675], [10.118, 5.908, 22.366], [1.339, 2.363, 19.864], [1.366, 3.32, 23.46], [6.62, 0.654, 22.356], [3.117, 5.908, 22.365], [6.691, 10.292, 18.333], [8.417, 9.056, 17.967], [3.147, 0.87, 20.212], [8.358, 3.846, 18.245], [6.588, 4.884, 18.43], [4.865, 7.58, 19.73], [4.894, 2.32, 19.777], [6.617, 4.466, 23.886], [6.668, 6.191, 20.101], [6.735, 0.221, 16.325], [6.582, 3.482, 20.033], [4.9, 8.901, 17.905], [10.117, 4.465, 23.888], [3.14, 10.214, 18.447], [3.116, 4.466, 23.888], [5.205, 7.385, 16.269], [2.811, 0.377, 16.284], [2.725, 3.77, 16.022], [8.417, 1.043, 18.366], [9.755, 7.04, 12.075], [3.101, 4.804, 18.275], [8.523, 9.696, 15.467], [1.295, 6.17, 18.169], [4.904, 1.928, 16.078], [1.31, 2.013, 16.457], [9.988, 7.836, 15.509], [2.651, 5.453, 13.203], [6.87, 7.297, 11.725], [1.366, 9.062, 15.695], [10.33, 0.181, 16.466], [2.989, 7.345, 15.709], [7.244, 7.882, 15.4], [6.59, 0.94, 20.171], [1.834, 5.562, 15.138]]}, "structure_after_r2SCAN": {"cell_angstrom": [10.5, 10.5, 29.0], "elements": "O Si O O O O Si O O O Si O O Si O O Si Si Si O O Si O O O Si Si O Si O O O Si O O Si Si O O Si O Si O Si O O O O Si Si O O Si O O Si O O Si O O O O O O O Si O O O Si O O O Hf O O O O O Hf O O Hf O O Hf O O O Hf O O O Hf O O O Hf O Hf O O O O O O O O O O O Hf O O Hf Hf Hf O O Hf O O Hf Hf Hf Hf Hf Hf Hf O O O Hf Hf Hf O O O O O O Hf O Gd O O O Sr Gd Gd O Sr Gd O O O Gd O O O O Gd", "tags": "0100100010110011011101001011001101001001100010000001001000010111011011111122122211121122122121122121112221121222221121222221212221111111211112121111111111111111111", "positions_angstrom": [[7.891, 5.193, 6.251], [9.28, 1.866, 10.361], [6.822, 0.282, 7.981], [1.609, 0.13, 7.931], [1.973, 1.604, 10.154], [0.536, 1.276, 5.81], [8.693, 3.921, 6.915], [8.406, 7.182, 7.952], [3.743, 9.018, 11.783], [0.491, 7.145, 7.845], [8.679, 4.656, 10.005], [7.775, 1.788, 9.794], [2.058, 3.404, 5.301], [9.74, 7.282, 8.891], [9.6, 6.003, 9.995], [7.073, 8.91, 9.824], [4.563, 2.6, 8.19], [2.352, 8.508, 11.064], [3.109, 4.91, 11.606], [7.169, 4.942, 10.572], [5.439, 8.671, 7.684], [10.247, 9.608, 11.438], [3.94, 5.146, 5.162], [1.858, 6.798, 5.572], [2.846, 5.33, 10.034], [4.308, 0.776, 5.861], [5.892, 5.951, 10.898], [10.688, 9.441, 13.023], [6.03, 9.64, 8.835], [7.02, 7.79, 5.778], [6.18, 9.825, 12.108], [4.136, 1.079, 11.864], [7.302, 1.797, 8.247], [9.906, 8.482, 9.957], [4.41, 7.724, 5.416], [0.564, 7.515, 6.248], [7.152, 8.674, 11.427], [9.622, 7.086, 5.62], [4.414, 2.258, 5.112], [3.31, 2.107, 10.903], [9.65, 0.684, 11.379], [1.221, 1.483, 8.734], [6.127, 2.892, 8.287], [3.434, 6.524, 5.898], [4.727, 5.324, 11.86], [3.928, 3.719, 7.235], [5.436, 10.142, 5.504], [4.317, 1.161, 7.453], [8.194, 6.815, 6.372], [3.628, 3.622, 5.646], [8.135, 2.38, 6.963], [1.291, 9.694, 10.775], [0.884, 2.815, 6.23], [3.536, 6.479, 7.508], [10.144, 1.575, 9.028], [1.424, 10.497, 6.309], [8.848, 4.271, 8.476], [2.868, 0.084, 5.573], [5.616, 8.594, 6.067], [9.386, 3.443, 10.891], [0.703, 9.109, 5.991], [1.805, 7.551, 12.18], [3.058, 3.302, 11.898], [4.899, 10.288, 9.778], [10.112, 3.799, 6.142], [4.196, 2.689, 9.721], [3.559, 6.513, 9.128], [1.507, 2.741, 7.746], [5.154, 6.445, 9.536], [8.629, 8.846, 12.022], [4.764, 10.17, 11.394], [2.839, 7.867, 9.638], [10.744, 7.667, 18.911], [7.267, 7.712, 18.835], [10.764, -0.393, 21.381], [9.016, 8.991, 21.094], [10.798, -0.122, 19.251], [7.264, 8.669, 22.906], [9.015, 6.267, 20.902], [9.011, 1.018, 20.894], [9.158, 5.794, 15.536], [3.758, 2.312, 18.921], [10.465, 4.253, 15.428], [5.513, 7.522, 22.483], [10.838, 5.15, 19.264], [9.079, 5.293, 17.48], [2.012, 7.523, 22.487], [2.012, 3.745, 21.096], [7.434, 4.71, 15.587], [5.513, 8.992, 21.091], [9.012, 2.269, 22.48], [5.536, 5.288, 17.216], [9.014, 3.742, 21.094], [2.031, 7.996, 17.123], [8.992, 6.672, 18.89], [3.764, 0.976, 22.85], [3.768, 6.228, 22.859], [1.694, 2.532, 17.215], [7.263, 4.856, 21.385], [5.456, -0.056, 17.306], [10.762, 9.196, 17.516], [2.04, 0.009, 17.405], [5.511, 3.744, 21.095], [7.26, 6.228, 22.854], [7.262, 0.977, 22.848], [3.73, 5.212, 19.213], [10.699, 2.437, 19.164], [5.509, 6.269, 20.899], [5.744, 2.575, 17.06], [5.511, 1.018, 20.894], [10.759, 0.975, 22.853], [2.012, 8.993, 21.094], [3.762, -0.393, 21.379], [2.01, 6.271, 20.904], [3.79, 7.691, 18.878], [8.965, 1.335, 18.828], [9.014, 7.521, 22.485], [10.712, 3.858, 17.649], [3.762, 8.669, 22.907], [2.009, 1.02, 20.897], [5.512, 2.269, 22.48], [10.765, 8.668, 22.91], [10.76, 6.226, 22.862], [2.042, 6.524, 18.707], [10.762, 4.859, 21.388], [1.95, 1.325, 18.908], [2.011, 2.271, 22.482], [7.265, -0.394, 21.379], [3.762, 4.859, 21.387], [7.25, 9.271, 17.393], [9.034, 7.906, 16.861], [3.772, -0.18, 19.247], [8.977, 2.758, 17.307], [7.252, 3.9, 17.544], [5.488, 6.562, 18.779], [5.54, 1.296, 18.819], [7.262, 3.417, 22.908], [7.227, 5.164, 19.225], [7.213, -0.732, 15.413], [7.226, 2.439, 19.088], [5.522, 7.92, 16.973], [10.762, 3.416, 22.91], [3.733, 9.207, 17.495], [3.761, 3.417, 22.91], [5.76, 6.457, 15.271], [3.415, -0.446, 15.299], [3.18, 2.97, 15.192], [9.023, -0.092, 17.407], [10.308, 6.505, 12.306], [3.784, 3.783, 17.342], [9.025, 8.953, 14.53], [1.906, 5.192, 17.152], [5.464, 0.971, 15.098], [1.811, 1.124, 15.477], [10.805, 6.84, 14.722], [1.969, 5.254, 12.648], [6.541, 7.2, 11.701], [2.041, 8.315, 14.435], [10.953, -0.794, 15.531], [3.596, 6.604, 14.844], [7.982, 6.947, 14.345], [7.218, -0.103, 19.202], [2.068, 4.921, 14.848]]}, "run_times": ["melt and quench of 2 cells with the learned potential PET-MAD, 64 runs (163 atoms): 2,127 to 6,183 s each on 4 vCPUs (AMD EPYC, Intel Xeon).", "r²SCAN relaxation in VASP, 128 runs (163 atoms): 764 to 6,133 s each on 16 vCPUs (AMD EPYC, Intel Xeon).", "HSE06 single point in VASP, 4 runs (163 atoms): 1,410 to 1,821 s each on 16 vCPUs (AMD EPYC, Intel Xeon)."]}